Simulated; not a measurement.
{"material": "amorphous SiO₂/largely crystalline HfO₂ with an oxide layer of 75% Ac and 25% Y", "family": "dipole layers between amorphous silica and largely crystalline hafnia", "design": {"dopant": "Y", "codopant": "Ac", "share": 75}, "added_cations_1e14_per_cm2": {"Ac": 5.44, "Y": 1.81}, "method": "Learned potentials made this structure. NEP89 quenched the two films, and PET-MAD relaxed them, and then, with every mass set to 25 u, melted the middle of the stack at 5000 K, held it at 3200 K for 4.5 ps, cooled it to 1400 K in 9 ps and then to 100 K, and relaxed it. r²SCAN at 500 eV (PAW, Γ point, dipole correction) then relaxed it for up to 12 steps, towards 0.12 eV/Å. Atoms tagged 0 stayed where the potentials put them, and those tagged 2 moved as one body. The undoped stacks' and crystalline oxides' values were calculated beforehand in the DFT code, with the same PAW files. A threshold shift is the vacuum step of a blank, which is the same stack with a layer of HfO₂, less this stack's.", "check_against_measurements": "This method missed its check: for six elements, differences between mean shifts were 0.32 V off, where 0.25 was allowed and predicting no change gives 0.44. That supports a large change's direction, and not its size. The other quantities are unchecked. No measured shift was compared for Ac. Measured with Y alone, in other stacks: −0.14 V for 0.1 nm of its oxide, and −0.22 V for 0.7 nm (Zheng et al., IEEE Transactions on Electron Devices, 2022).", "limits": "There is no silicon channel, gate metal or fixed charge, and the layer was put at the interface by hand. The potentials have no explicit long-range electrostatics. PET-MAD's energies favour large dipoles more than r²SCAN's do, so it probably exaggerates differences between layers. The slab's free faces can set its gap. The melt's height is fixed by an assumed volume for each oxide, which the added thickness mostly repeats.", "note": "This is one small glass. Its step scatters from glass to glass by 0.6 to 1.2 V, depending on the layer, so only the mean of many is a prediction. A state's shares are as the DFT code divides it among the atoms, and another division would give other shares.", "zero_of_the_shifts": "The blank only adds HfO₂ to HfO₂, which should shift nothing, yet its vacuum step lies 0.26 ± 0.05 V from that of the stack with no layer, for an unknown cause. So the zero of these shifts is unsure by about that much, and those from the blank were mostly more negative than the measured ones.", "threshold_shift_of_all_cells_V": {"mean": -0.555, "standard_error": 0.07, "cells": 128, "mean_from_the_stack_with_no_layer": -0.291}, "r2SCAN": {"vacuum_step_hafnia_less_silica_eV": -0.204, "slab_gap_eV": 4.315, "highest_filled_state_shares": {"O": 0.95, "Si": 0.0, "Hf": 0.03, "Ac": 0.01, "Y": 0.0}, "lowest_empty_state_shares": {"O": 0.63, "Si": 0.12, "Hf": 0.11, "Ac": 0.13, "Y": 0.02}, "threshold_shift_V": -0.25, "largest_force_left_eV_per_angstrom": 0.101, "dopants": {"Ac": {"effective_coordination_number": 5.39, "oxygen_bond_angstrom": 2.506, "share_of_its_oxygens_on_Si": 0.62, "share_of_its_oxygens_on_Hf": 0.46}, "Y": {"effective_coordination_number": 5.4, "oxygen_bond_angstrom": 2.271, "share_of_its_oxygens_on_Si": 0.45, "share_of_its_oxygens_on_Hf": 0.55}}, "Si_O_Si_bridges": 38, "oxygens_on_one_Si": 20, "O_O_bonds": 0}, "structure_from_the_learned_potentials": {"cell_angstrom": [10.5, 10.5, 30.0], "elements": "O O Si Si Si O O O Si O O Si O O Si O Si O Si Si O O O O O Si O Si O O O O Si O Si Si O O Si O O O O Si O O O O O O Si O O Si O O O O O O Si O Si O Si Si O O O Si Si O O O O O O O Hf O O Hf O Hf O Hf Hf O Hf O Hf Hf O O Hf O O O Hf O O O O O O Hf O O Hf O O Hf O O Hf O Hf O Hf O Hf Hf Hf O Hf O Hf O O O Hf O O O O O O O O O Hf O O Hf Ac Ac Y Ac O O O O O Y O Ac O Ac O O O Ac O O", "tags": "11100011100110011011101000011110000000100010011110101111001111101011100022111121112122111221121122212221122111211111211112212211121212112211111211111111111111111111", "positions_angstrom": [[0.468, 7.885, 11.616], [5.7, 3.173, 12.805], [1.574, 6.744, 11.429], [5.177, 0.056, 7.026], [10.236, 8.836, 7.412], [8.065, 0.122, 8.725], [9.228, 3.484, 14.346], [1.172, 10.336, 10.84], [4.854, 6.075, 15.385], [1.141, 4.42, 7.806], [4.697, 5.555, 5.846], [6.584, 3.952, 11.75], [5.972, 0.19, 11.213], [2.021, 5.082, 5.441], [1.091, 3.98, 6.239], [1.186, 5.579, 12.479], [4.459, 0.018, 17.211], [6.965, 6.523, 6.989], [9.115, 2.466, 11.182], [4.757, 3.97, 9.419], [1.456, 6.283, 9.86], [5.476, 10.496, 8.589], [8.01, 6.834, 9.37], [4.266, 1.364, 6.627], [8.49, 2.088, 6.996], [3.159, 6.142, 5.971], [2.283, 10.496, 5.656], [5.054, 0.737, 9.964], [5.468, 4.692, 10.726], [2.036, 2.284, 10.565], [4.558, 9.109, 12.797], [9.384, 10.019, 6.616], [2.674, 8.983, 6.169], [4.204, 9.258, 6.747], [2.622, 1.268, 6.639], [8.585, 3.684, 6.653], [8.774, 4.814, 7.833], [2.877, 6.382, 7.559], [2.134, 0.855, 9.907], [6.706, 0.15, 6.42], [2.934, 7.616, 5.288], [1.292, 8.655, 7.001], [9.344, 1.018, 15.149], [8.154, 0.487, 7.147], [1.854, 2.555, 6.061], [9.685, 1.48, 10.01], [3.235, 4.507, 9.374], [9.943, 7.513, 19.957], [3.104, 7.222, 11.81], [9.471, 7.399, 7.219], [3.649, 7.828, 13.273], [7.084, 4.106, 6.062], [3.377, 3.24, 14.74], [9.736, 1.972, 13.871], [4.986, 2.371, 9.673], [3.433, 9.251, 17.203], [10.009, 3.853, 5.806], [5.543, 4.683, 8.209], [0.063, 9.739, 13.39], [9.146, 9.705, 11.171], [9.31, 10.398, 9.719], [2.547, 8.229, 14.324], [0.152, 9.467, 11.816], [2.164, 1.002, 8.199], [6.02, 9.874, 12.673], [2.068, 5.464, 8.622], [7.611, 3.05, 10.857], [3.578, 0.205, 10.294], [7.397, 5.318, 12.222], [8.352, 6.4, 7.852], [6.032, 5.204, 6.736], [10.206, 9.215, 8.993], [9.406, 3.497, 23.068], [1.9, 10.358, 22.449], [2.002, 1.834, 20.8], [7.071, 8.614, 12.627], [0.559, 8.69, 16.449], [9.732, 2.004, 21.035], [3.343, 8.758, 22.898], [10.346, 5.388, 21.044], [4.055, 0.826, 18.547], [7.484, 10.346, 18.694], [9.984, 8.841, 24.712], [5.925, 3.874, 21.912], [1.931, 1.763, 24.374], [3.112, 1.721, 22.711], [3.507, 7.338, 17.576], [6.044, 10.24, 17.245], [2.614, 3.584, 16.551], [4.16, 3.54, 22.864], [8.717, 1.578, 22.863], [0.541, 0.309, 20.806], [1.671, 6.991, 18.367], [6.841, 4.914, 23.608], [5.949, 0.22, 21.797], [0.93, 4.718, 16.154], [9.797, 7.191, 22.827], [7.243, 7.904, 24.639], [5.968, 6.778, 23.687], [5.062, 5.818, 21.876], [9.911, 10.332, 22.573], [1.535, 3.713, 22.574], [2.012, 8.809, 24.528], [6.837, 2.278, 22.638], [1.29, 9.236, 19.832], [0.657, 7.084, 24.288], [1.754, 6.973, 22.589], [9.561, 10.337, 19.415], [5.621, 7.441, 20.621], [2.462, 5.28, 20.815], [1.923, 5.188, 24.597], [3.973, 2.562, 19.355], [7.976, 1.709, 18.033], [9.611, 6.795, 14.652], [8.111, 2.814, 19.752], [4.068, 0.78, 15.838], [8.75, 5.401, 22.829], [3.375, 8.037, 21.0], [1.051, 3.764, 20.499], [9.98, 3.729, 19.177], [1.502, 7.1, 20.495], [3.054, 5.334, 22.888], [0.543, 3.546, 24.268], [8.532, 9.176, 17.408], [8.413, 8.701, 23.234], [9.926, 1.581, 24.556], [10.282, 8.702, 18.394], [7.891, 4.477, 21.057], [9.596, 6.557, 17.604], [7.41, 10.494, 23.232], [0.359, 6.639, 16.141], [9.947, 5.372, 24.609], [7.89, 4.342, 18.214], [5.427, 8.549, 22.45], [7.431, 7.129, 22.142], [0.849, 1.975, 13.694], [3.972, 6.924, 23.949], [4.338, 0.182, 23.136], [5.746, 3.62, 19.841], [7.094, 6.601, 19.453], [8.93, 5.77, 19.471], [7.31, 1.073, 20.446], [4.629, 1.69, 21.15], [0.718, 10.431, 24.162], [9.741, 2.98, 16.808], [2.321, 3.42, 12.5], [9.48, 5.234, 13.052], [8.461, 9.245, 14.888], [2.27, 3.545, 18.814], [4.494, 3.362, 17.481], [4.632, 6.616, 13.848], [8.901, 1.563, 12.548], [6.232, 9.366, 20.14], [5.953, 5.143, 17.987], [3.362, 5.793, 16.16], [5.677, 2.398, 15.036], [6.446, 0.236, 13.944], [6.425, 7.151, 10.888], [1.429, 1.987, 16.62], [5.36, 7.183, 16.463], [4.542, 6.633, 19.043], [1.783, 10.458, 15.156], [5.861, 4.839, 15.572], [10.086, 3.673, 11.59]]}, "structure_after_r2SCAN": {"cell_angstrom": [10.5, 10.5, 30.0], "elements": "O O Si Si Si O O O Si O O Si O O Si O Si O Si Si O O O O O Si O Si O O O O Si O Si Si O O Si O O O O Si O O O O O O Si O O Si O O O O O O Si O Si O Si Si O O O Si Si O O O O O O O Hf O O Hf O Hf O Hf Hf O Hf O Hf Hf O O Hf O O O Hf O O O O O O Hf O O Hf O O Hf O O Hf O Hf O Hf O Hf Hf Hf O Hf O Hf O O O Hf O O O O O O O O O Hf O O Hf Ac Ac Y Ac O O O O O Y O Ac O Ac O O O Ac O O", "tags": "11100011100110011011101000011110000000100010011110101111001111101011100022111121112122111221121122212221122111211111211112212211121212112211111211111111111111111111", "positions_angstrom": [[0.452, 7.984, 11.536], [5.99, 3.161, 12.649], [1.672, 6.959, 11.327], [5.177, 0.056, 7.026], [10.236, 8.836, 7.412], [8.065, 0.122, 8.725], [9.494, 3.862, 13.924], [1.17, 10.396, 10.692], [5.371, 6.434, 15.03], [1.141, 4.42, 7.806], [4.697, 5.555, 5.846], [6.732, 4.015, 11.557], [5.93, 0.254, 11.212], [2.021, 5.082, 5.441], [1.091, 3.98, 6.239], [1.411, 5.749, 12.342], [4.807, 0.516, 16.935], [6.965, 6.523, 6.989], [9.254, 2.721, 10.831], [4.748, 3.969, 9.396], [1.547, 6.444, 9.778], [5.476, 10.496, 8.589], [8.012, 6.858, 9.351], [4.266, 1.364, 6.627], [8.49, 2.088, 6.996], [3.159, 6.142, 5.971], [2.283, 10.496, 5.656], [5.044, 0.756, 9.952], [5.416, 4.692, 10.709], [2.132, 2.346, 10.546], [4.464, 9.432, 13.054], [9.384, 10.019, 6.616], [2.674, 8.983, 6.169], [4.204, 9.258, 6.747], [2.622, 1.268, 6.639], [8.585, 3.684, 6.653], [8.774, 4.814, 7.833], [2.877, 6.382, 7.559], [2.168, 0.926, 9.886], [6.706, 0.15, 6.42], [2.934, 7.616, 5.288], [1.292, 8.655, 7.001], [9.549, 1.451, 14.87], [8.154, 0.487, 7.147], [1.854, 2.555, 6.061], [9.782, 1.585, 9.753], [3.228, 4.53, 9.38], [10.325, 8.087, 19.594], [3.136, 7.607, 11.718], [9.471, 7.399, 7.219], [3.703, 7.988, 13.25], [7.084, 4.106, 6.062], [3.808, 3.646, 14.47], [9.99, 2.316, 13.559], [4.967, 2.378, 9.613], [3.85, 9.71, 16.83], [10.009, 3.853, 5.806], [5.543, 4.683, 8.209], [0.308, 9.956, 13.28], [9.188, 9.872, 11.162], [9.369, 10.484, 9.672], [2.612, 8.031, 14.426], [0.209, 9.598, 11.743], [2.164, 1.002, 8.199], [6.016, 10.003, 12.701], [2.068, 5.464, 8.622], [7.678, 3.157, 10.536], [3.578, 0.2, 10.262], [7.478, 5.409, 11.992], [8.352, 6.4, 7.852], [6.032, 5.204, 6.736], [10.206, 9.215, 8.993], [9.893, 4.065, 22.658], [2.388, 10.925, 22.039], [2.526, 2.399, 20.399], [6.941, 8.676, 12.55], [0.8, 9.246, 16.059], [10.287, 2.597, 20.651], [3.83, 9.326, 22.488], [10.874, 5.978, 20.586], [4.349, 1.244, 18.302], [7.942, 10.936, 18.354], [10.472, 9.409, 24.303], [6.424, 4.428, 21.523], [2.418, 2.33, 23.964], [3.599, 2.289, 22.301], [3.939, 7.79, 17.126], [6.427, 10.907, 16.947], [3.049, 4.045, 16.241], [4.647, 4.107, 22.454], [9.205, 2.146, 22.453], [1.032, 0.878, 20.384], [2.157, 7.561, 18.012], [7.329, 5.481, 23.198], [6.438, 0.775, 21.42], [1.467, 5.288, 15.748], [10.284, 7.759, 22.417], [7.731, 8.472, 24.229], [6.455, 7.345, 23.278], [5.567, 6.389, 21.467], [10.398, 10.9, 22.163], [2.023, 4.281, 22.164], [2.499, 9.377, 24.118], [7.323, 2.856, 22.298], [1.712, 9.74, 19.506], [1.144, 7.652, 23.878], [2.242, 7.541, 22.179], [10.09, 10.973, 18.93], [6.091, 8.012, 20.202], [2.965, 5.84, 20.414], [2.411, 5.756, 24.187], [4.438, 3.041, 18.994], [8.37, 2.293, 17.654], [9.874, 7.128, 14.282], [8.637, 3.38, 19.362], [4.364, 1.305, 15.599], [9.238, 5.969, 22.419], [3.863, 8.595, 20.611], [1.538, 4.326, 20.09], [10.463, 4.275, 18.764], [1.937, 7.647, 20.098], [3.542, 5.902, 22.479], [1.03, 4.114, 23.858], [8.837, 9.563, 17.21], [8.901, 9.268, 22.824], [10.414, 2.148, 24.146], [10.706, 9.215, 18.013], [8.389, 5.021, 20.669], [10.153, 7.054, 17.2], [7.898, 11.062, 22.822], [0.827, 7.196, 15.551], [10.434, 5.939, 24.199], [8.343, 4.892, 17.824], [5.915, 9.117, 22.041], [7.923, 7.706, 21.743], [1.107, 2.317, 13.415], [4.46, 7.492, 23.539], [4.826, 0.75, 22.726], [6.218, 4.157, 19.465], [7.544, 7.117, 19.06], [9.41, 6.344, 18.996], [7.894, 1.627, 20.144], [5.152, 2.256, 20.781], [1.206, 10.998, 23.752], [10.098, 3.663, 16.353], [2.774, 3.711, 12.322], [9.635, 5.572, 12.625], [8.636, 9.567, 14.738], [2.784, 4.1, 18.439], [5.011, 3.709, 17.139], [4.815, 6.776, 13.497], [9.18, 1.871, 12.239], [6.699, 9.956, 19.755], [6.362, 5.6, 17.664], [4.064, 6.033, 16.02], [6.209, 2.72, 14.957], [6.645, 0.406, 13.845], [6.314, 7.225, 10.811], [1.742, 2.518, 16.305], [5.768, 7.776, 15.838], [5.041, 7.244, 18.591], [2.089, 11.002, 14.921], [6.471, 5.293, 15.232], [10.102, 4.047, 11.073]]}, "run_times": ["melt and quench of 2 cells with the learned potential PET-MAD, 64 runs (164 atoms): 2,298 to 8,428 s each on 4 vCPUs (AMD EPYC, Intel Xeon).", "r²SCAN relaxation, 128 runs (164 atoms): 363 to 3,059 s each on 16 vCPUs (AMD EPYC, Intel Xeon).", "HSE06 single point, 4 runs (164 atoms): 1,008 to 1,417 s each on 16 vCPUs (AMD EPYC, Intel Xeon)."]}